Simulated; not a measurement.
{"formula": "YMg5In6", "space_group": "Immm", "property": "plasma frequency and Fermi velocity", "method": {"name": "r²SCAN", "program": "The DFT code and BoltzTraP2 26.3.1", "known_error": "In our tests on 28 metals, its plasma frequencies missed the measured ones by 13% in the median and were mostly too high, most of all in the magnets Fe and FeSn, at 1.7 and 2.6 times the measured."}, "notes": ["BoltzTraP2 interpolated the bands from 2349 irreducible k-points. The sums over the Fermi surface are at 300 K, without spin–orbit coupling. The plasma frequency is Drude's, unscreened. All electrons are taken to have one mean free path λ, which isn't calculated. Correlations that make electrons heavier are left out."], "structure": {"cell": {"a": 4.573, "b": 8.754, "c": 13.934}, "sites": [["Y", "2a", 0, 0, 0], ["Mg", "2d", 0.5, 0, 0.5], ["Mg", "4i", 0, 0, 0.332], ["Mg", "4j", 0.5, 0, 0.1727], ["In", "4h", 0, 0.2451, 0.5], ["In", "8l", 0, 0.2505, 0.1696]], "relaxed_in": "r²SCAN", "starting_structure": "a calculated one from the Alexandria database"}, "values": {"plasma_frequency_eV": 6.0, "rms_fermi_velocity_1e5_m_per_s": 9.15, "resistivity_times_mean_free_path_1e-16_ohm_m2": 13.1, "lowest_plasma_frequency_eV": 5.7, "highest_plasma_frequency_eV": 6.22, "resistivity_times_mean_free_path_along_best_axis_1e-16_ohm_m2": 12.5, "resistivity_times_mean_free_path_along_worst_axis_1e-16_ohm_m2": 13.7}, "ground_state": {"method": "r²SCAN", "program": "dft", "energy_above_hull_meV_per_atom": 29, "magnetic_order": "none"}, "notes_on_the_results": {"notes": ["The plasma frequency is 6.22 eV along a, 6.06 along c and 5.70 along b, with a root mean square of 6.00. On their own k-mesh, these sums have 0.38 states per eV and atom at the Fermi level.", "The resistivity times λ is 12.5 × 10⁻¹⁶ Ω m² along a, 13.3 along b and 13.7 along c, with a harmonic mean of 13.1."]}, "run_times": {"this_property": ["r²SCAN single point with band energies, 10 runs (12 atoms, 189 k-points): from 10 s (bands at 58 k-points) to 45 s (bands at 1,174 k-points) on 16 vCPUs (AMD EPYC), summing to 4.6 min.", "BoltzTraP2, band interpolation and Boltzmann transport, 5 runs (12 atoms, 7 bands): from 8 s (58 irreducible k-points) to 32 s (2,349 irreducible k-points) on 4 vCPUs (AMD EPYC), summing to 75 s.", "Together these used 78 vCPU-minutes."]}}